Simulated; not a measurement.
{"formula": "C8H26Br6O4S4Te", "space_group": "P-1", "property": "electric field gradients and quadrupole couplings", "method": {"name": "r²SCAN+rVV10", "program": "dft", "known_error": "In our tests on 74 crystals, 83 quadrupole couplings of various elements lay typically 10% from the measured ones, and within 25% four times in five, though small ones can be far off."}, "notes": ["The gradients are for atoms at rest. Vzz is the tensor's principal value of largest size. A coupling is the size of eQVzz/h, for the isotope's tabulated quadrupole moment Q (Stone, IAEA, INDC(NDS)-0833, 2021). A site's number counts its element's sites in the structure's order.", "Spin–orbit coupling is left out, which can move the gradients at and beside Te. In our tests it moved some heavy elements' by next to nothing, and Bi's in Bi₂Se₃ by over half.", "Our tests had no ²H. Where water or a CH₃, NH₃ or NH₄ group turns, a measured coupling is an average, and can be far smaller.", "The remaining notes are on the crystal's structure and ground state.", "In a crystal of molecules, the gap in r²SCAN+rVV10 was typically 35 to 45% narrower than by G₀W₀ in our tests.", "With spin–orbit coupling a gap in r²SCAN+rVV10 is usually too narrow, so it needn't be nearer the real one than the gap without."], "caution": "Some of these results are doubtful; see the notes after them.", "values": {"sites": {"C1": {"Vzz_1e21_V_per_m2": 2.47, "asymmetry": 0.1}, "C2": {"Vzz_1e21_V_per_m2": 2.91, "asymmetry": 0.15}, "C3": {"Vzz_1e21_V_per_m2": 2.38, "asymmetry": 0.16}, "C4": {"Vzz_1e21_V_per_m2": 2.77, "asymmetry": 0.13}, "H1": {"Vzz_1e21_V_per_m2": 2.71, "asymmetry": 0.05, "isotope": "2H", "quadrupole_coupling_size_MHz": 0.187, "highest_NQR_line_MHz": 0.143}, "H2": {"Vzz_1e21_V_per_m2": 2.72, "asymmetry": 0.04, "isotope": "2H", "quadrupole_coupling_size_MHz": 0.188, "highest_NQR_line_MHz": 0.143}, "H3": {"Vzz_1e21_V_per_m2": 2.72, "asymmetry": 0.03, "isotope": "2H", "quadrupole_coupling_size_MHz": 0.188, "highest_NQR_line_MHz": 0.142}, "H4": {"Vzz_1e21_V_per_m2": 2.73, "asymmetry": 0.05, "isotope": "2H", "quadrupole_coupling_size_MHz": 0.189, "highest_NQR_line_MHz": 0.144}, "H5": {"Vzz_1e21_V_per_m2": 2.79, "asymmetry": 0.04, "isotope": "2H", "quadrupole_coupling_size_MHz": 0.193, "highest_NQR_line_MHz": 0.147}, "H6": {"Vzz_1e21_V_per_m2": 2.73, "asymmetry": 0.05, "isotope": "2H", "quadrupole_coupling_size_MHz": 0.189, "highest_NQR_line_MHz": 0.144}, "H7": {"Vzz_1e21_V_per_m2": 2.68, "asymmetry": 0.03, "isotope": "2H", "quadrupole_coupling_size_MHz": 0.185, "highest_NQR_line_MHz": 0.14}, "H8": {"Vzz_1e21_V_per_m2": 2.7, "asymmetry": 0.05, "isotope": "2H", "quadrupole_coupling_size_MHz": 0.187, "highest_NQR_line_MHz": 0.143}, "H9": {"Vzz_1e21_V_per_m2": 2.69, "asymmetry": 0.05, "isotope": "2H", "quadrupole_coupling_size_MHz": 0.186, "highest_NQR_line_MHz": 0.142}, "H10": {"Vzz_1e21_V_per_m2": 2.73, "asymmetry": 0.03, "isotope": "2H", "quadrupole_coupling_size_MHz": 0.189, "highest_NQR_line_MHz": 0.143}, "H11": {"Vzz_1e21_V_per_m2": 2.82, "asymmetry": 0.06, "isotope": "2H", "quadrupole_coupling_size_MHz": 0.195, "highest_NQR_line_MHz": 0.149}, "H12": {"Vzz_1e21_V_per_m2": 2.72, "asymmetry": 0.04, "isotope": "2H", "quadrupole_coupling_size_MHz": 0.188, "highest_NQR_line_MHz": 0.143}, "H13": {"Vzz_1e21_V_per_m2": 1.15, "asymmetry": 0.34, "isotope": "2H", "quadrupole_coupling_size_MHz": 0.079, "highest_NQR_line_MHz": 0.066}, "O1": {"Vzz_1e21_V_per_m2": 16.9, "asymmetry": 0.15, "isotope": "17O", "quadrupole_coupling_size_MHz": 10.4, "highest_NQR_line_MHz": 3.12}, "O2": {"Vzz_1e21_V_per_m2": 16.8, "asymmetry": 0.57, "isotope": "17O", "quadrupole_coupling_size_MHz": 10.4, "highest_NQR_line_MHz": 2.95}, "Te": {"Vzz_1e21_V_per_m2": -0.73, "asymmetry": 0.83}, "S1": {"Vzz_1e21_V_per_m2": -20.5, "asymmetry": 0.43, "isotope": "33S", "quadrupole_coupling_size_MHz": 34.5, "highest_NQR_line_MHz": 17.8}, "S2": {"Vzz_1e21_V_per_m2": -22.7, "asymmetry": 0.66, "isotope": "33S", "quadrupole_coupling_size_MHz": 38.1, "highest_NQR_line_MHz": 20.4}, "Br1": {"Vzz_1e21_V_per_m2": 39.4, "asymmetry": 0.07, "Vzz_axis": "towards a neighbouring Te", "isotope": "79Br", "quadrupole_coupling_size_MHz": 294, "highest_NQR_line_MHz": 147}, "Br2": {"Vzz_1e21_V_per_m2": 39.2, "asymmetry": 0.07, "Vzz_axis": "towards a neighbouring Te", "isotope": "79Br", "quadrupole_coupling_size_MHz": 292, "highest_NQR_line_MHz": 146}, "Br3": {"Vzz_1e21_V_per_m2": 38.7, "asymmetry": 0.04, "Vzz_axis": "towards a neighbouring Te", "isotope": "79Br", "quadrupole_coupling_size_MHz": 289, "highest_NQR_line_MHz": 145}}}, "structure": {"cell": {"a": 7.98, "b": 9.159, "c": 10.441, "alpha": 66, "beta": 70.81, "gamma": 66.08}, "sites": [["C", "2i", 0.0233, 0.7016, 0.5413], ["C", "2i", 0.246, 0.4827, 0.9185], ["C", "2i", 0.2781, 0.0188, 0.4731], ["C", "2i", 0.4843, 0.2764, 0.762], ["H", "2i", 0.0471, 0.7697, 0.4271], ["H", "2i", 0.0743, 0.5661, 0.5601], ["H", "2i", 0.088, 0.7323, 0.6002], ["H", "2i", 0.1426, 0.4886, 0.8679], ["H", "2i", 0.1925, 0.9752, 0.4431], ["H", "2i", 0.2121, 0.5981, 0.9417], ["H", "2i", 0.2482, -0.0061, 0.5885], ["H", "2i", 0.2615, 0.3743, 1.0156], ["H", "2i", 0.3633, 0.3056, 0.7186], ["H", "2i", 0.4254, 0.9611, 0.4334], ["H", "2i", 0.3853, 0.7501, 0.3144], ["H", "2i", 0.4903, 0.1701, 0.8606], ["H", "2i", 0.4585, 0.3525, 0.39], ["O", "2i", 0.3044, 0.2997, 0.4651], ["O", "2i", 0.4228, 0.6027, 0.66], ["Te", "1a", 0, 0, 0], ["S", "2i", 0.2225, 0.2418, 0.3871], ["S", "2i", 0.4671, 0.4536, 0.8022], ["Br", "2i", 0.0252, 0.6937, 0.1992], ["Br", "2i", 0.1068, 0.0939, 0.1685], ["Br", "2i", 0.3663, 0.8751, 0.8776]], "relaxed_in": "r²SCAN+rVV10", "starting_structure": "a measured one from the Crystallography Open Database"}, "ground_state": {"method": "r²SCAN+rVV10", "program": "dft", "energy_above_hull_meV_per_atom": 95, "magnetic_order": "none"}, "notes_on_the_results": {"notes": ["By Löwdin's projections, Br1's p orbital along the axis of Vzz holds 1.57 electrons, and the two across it 1.94 each on average; Br2's p orbital along the axis of Vzz holds 1.57 electrons, and the two across it 1.95 each on average; Br3's p orbital along the axis of Vzz holds 1.57 electrons, and the two across it 1.95 each on average. These counts move charge from anions to cations, so they compare only between sites with like neighbours, and to about 0.03 electron. In our tests such counts followed large changes of a gradient, but not always those of about 10%.", "Where the asymmetry is near 1, Vzz's sign and axis say little."]}, "run_times": {"this_property": ["r²SCAN+rVV10 single point with electric field gradients (49 atoms, 80 k-points): 29 s on 16 vCPUs (AMD EPYC).", "r²SCAN+rVV10 single point (49 atoms, 80 k-points): 37 s on 16 vCPUs (AMD EPYC).", "Together these used 18 vCPU-minutes."]}}